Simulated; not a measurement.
{"subject": "A step of wet etching: the Si–N bond of SiF₃–NHSiH₃, attacked in water by H₃PO₄, with 2 further water molecules", "context": "The cluster is a free molecule that stands for one site of silicon nitride, with no lattice to hold it. The etchant is met in hot phosphoric acid. Clusters and etchants are crossed systematically, so this needn't be a workable etch, and one step's rate isn't a film's etch rate.", "cluster_smiles": "F[Si:1](F)(F)[NH:2][SiH3]", "etchant_smiles": "[OH:3]P(O)(O)=O", "numbered_atoms": "1 is the centre, 2 leaves it, and 3 or an atom like it attacks. Protons on N, O, S and halogens are free to move, so the names are of the starting forms.", "total_charge": 0, "method": {"search": "A learned potential (OrbMol-v2), with a correction for the solvent that we fitted to DFT, searched at random for the complexes, intermediates and saddles, with protons passing directly or by way of the other molecules. It kept only paths on which the named etchant breaks the named bond, though a water may bind the centre too, and which leave the cluster's other bonds whole. So an attack by another of the molecules, on another bond or on a capping group may be faster. Most of that search ran on a quicker network that we taught to copy the potential, which then refined the lowest. All structures are closed shells, so no path by way of radicals, or of the solid's own electrons and holes, was searched.", "structures_and_vibrations": "B3LYP-D4 in PySCF, in a C-PCM continuum of water with SMD's radii (but at least 2 Å for metals), then converged the lowest candidates, followed each saddle downhill to both its ends by relaxations in short steps, and gave the vibrations, by differences of its forces. Its basis is def2-SVP on H to F, and def2-TZVP on heavier atoms without the main groups' f functions, with diffuse functions on N, chalcogens and halogens. Every structure, vibration and energy here is from DFT or beyond. ", "energies": "Final energies are single points by PySCF, in the def2-TZVPD basis with density fitting, in SMD's continuum of water at 25 °C, with SMD18's radii for Br and I and at least 2 Å for each metal. Elements past Kr have def2's scalar-relativistic core potentials, and there is no other relativity, no spin–orbit coupling and no counterpoise correction. The second continuum is C-PCM, with 1.2 times the van der Waals radii (1.32 Å for H, and at least 2.4 Å for metals) and no surface tensions. The values in a vacuum are on the same structures. There most ions with two or more negative charges don't bind their last electrons, which only the basis holds in. CCSD(T) is a composite estimate of its basis limit in a vacuum, with ωB97M-V's solvation energy added: Hartree–Fock in quadruple zeta, MP2's correlation extrapolated from triple and quadruple zeta (both by PySCF), and Psi4's DLPNO-CCSD(T) less its local MP2 in triple zeta, with its normal cut-offs, but for a tight one on pairs and looser ones on triples. The bases are jun-cc-pV(n+d)Z for H, B to F and Al to Cl, cc-pwCVnZ for the d block, and aug-cc-pwCVnZ less its highest diffuse shell for the heavier p block, with core potentials from Cu on. The d block's outer cores and the heavier p block's d shells are correlated, and other cores are frozen. On 14 small reactions of ours, the local approximation was 0.014 eV (0.6% of their mean size) from canonical CCSD(T) on average, and at most 0.04 eV (3%), and bound every complex a little too weakly. ωB97M-V was repeated in def2-QZVPPD, as a check of the basis. Psi4 repeated ωB97M-V as a second code, with PCMSolver's IEF-PCM on the same spheres, in the median of five tilings. It began from PySCF's orbitals in a small basis, and took from PySCF SMD's surface tensions and any core potentials' integrals.", "charges_and_bond_orders": "Charges, Wiberg's bond orders (both in intrinsic atomic orbitals) and frontier levels are ωB97M-V's in SMD. Atoms are numbered by their lines in that point's own structure, and angles are in degrees.", "free_energies": "A free energy adds to each method's energy the zero-point and thermal terms of a rigid rotor and harmonic oscillator, with Grimme's free-rotor entropy for soft modes, at 1 mol/L. Each state is the lowest arrangement that was found for it, with no symmetry number or entropy of conformers, so values are for one bond. Changes of conformer and of hydrogen bonds, the moves of protons away from an intermediate's centre or within the reactants' and products' complexes, and a metal's uptake of water are all taken to be fast.", "barriers_and_rates": "The barrier is the largest rise in free energy along the path, from the separate reactants, their complex, or any intermediate that is reached before that rise's top. B3LYP-D4, with estimated thermal terms, judges which minima off the path are so reached. But where such a minimum seemed deep enough to raise the barrier, and its way in lay within about 30 kJ/mol of that top, ωB97M-V at 25 °C settles it for all methods. Every method's barrier is along the path that is lowest by ωB97M-V, which needn't be its own lowest. Rates are Eyring's, with no tunnelling or recrossing. The continuum is that of pure water at 25 °C at every temperature, which is a rough stand-in for a hot or concentrated bath, and its own entropy is counted in the energy. Bringing molecules together costs a gas's entropy here, so a barrier from the separate reactants probably grows too fast with temperature, by roughly 15 kJ/mol in 100 K, and these rates give no reliable activation energy."}, "known_errors": "These calculations missed their check against measurements, in every method. On 31 measured rates of molecules in water, ωB97M-V's barriers are 13 kJ/mol (17%) off on average, which is over a hundredfold in rate. It orders 49 of 53 clearly different pairs of molecules' rates rightly, but its differences are about as far off as the measured ones are large. Against 19 etch rates of Si, Ge and their compounds, each taken as one site's barrier, it's 27 kJ/mol (30%) off, and orders only 16 of 21 clear pairs rightly, so it doesn't predict selectivities. Its 22 activation energies are 30 kJ/mol (51%) too low on average. No molecule tested an oxidation, fluoride's attack on Si, or any bond of Si or Ge but Si–O, and nothing tested HfO₂, ZrO₂, a low-k film or any III–V compound but AlN. For Si–N bonds, ωB97M-V's barriers are 38 kJ/mol (40%) too low on average against six etch rates of silicon nitride, and they wrongly make it faster than silica in dilute HF. In our own tests, three new searches in place of the one, with an earlier and less thorough way of following them up, moved 102 barriers by 4 kJ/mol (6%) on average, 13 of them by over 10, and by at most 26. Converging and vibrating the structures again in a triple-zeta basis on every atom moved 21 smaller cases' barriers by 1.2 kJ/mol (1.4%) on average, and by at most 4. The forces leave out the grid's response. Adding it, on a finer grid, moved 34 structures' free energies by 0.3 kJ/mol on average (0.4% of a typical barrier), and by at most 3.", "separate_reactants": {"about": "The zero of every level is the cluster alone at 1 mol/L, and the etchant together with its waters at 1 mol/L, each in the continuum. The etchant's waters are arranged as in a further search, for forms with fewer hydrogen bonds, whose softer vibrations lower the free energy. ", "cluster": {"centre": "Si2", "centre's_charge": 2.09, "centre's_neighbours": [{"atoms": "Si2–N5", "group": "NH(Si), which leaves", "length_ang": 1.665, "bond_order": 0.86, "charge": -1.22, "hydrogen_bonds_accepted": 0}, {"atoms": "Si2–F1", "group": "F", "length_ang": 1.595, "bond_order": 0.65, "charge": -0.57, "hydrogen_bonds_accepted": 0, "angle_from_the_leaving_atom": 115}, {"atoms": "Si2–F3", "group": "F", "length_ang": 1.59, "bond_order": 0.65, "charge": -0.57, "hydrogen_bonds_accepted": 0, "angle_from_the_leaving_atom": 111}, {"atoms": "Si2–F4", "group": "F", "length_ang": 1.592, "bond_order": 0.65, "charge": -0.57, "hydrogen_bonds_accepted": 0, "angle_from_the_leaving_atom": 113}], "highest_filled_eV": -10.574, "lowest_empty_eV": 0.729, "imaginary_modes_counted_as_real_per_cm": ["52i"]}, "etchant_with_its_waters": {"molecules": "H₃PO₄ + 2 H₂O", "highest_filled_eV": -11.094}}, "mechanism": "associative: the centre takes a new group, and the bond breaks afterwards", "lowest_path_found": [{"point": "the reactants' complex", "molecules": "Si₂H₄NF₃ + H₃PO₄ + 2 H₂O", "free_energy_at_25_C_kJ_per_mol": {"ωB97M-V": 32.7, "PBE0-D3(BJ)": 27.1, "r²SCAN-D4": 28.0, "LC-ωPBE-D3(BJ)": 32.6, "ωB97M-V in C-PCM": 36.2}, "energy_without_thermal_terms_by_ωB97M-V_kJ_per_mol": -33.6, "centre": "Si2", "centre's_charge": 2.08, "centre's_neighbours": [{"atoms": "Si2–N5", "group": "NH(Si), which leaves", "length_ang": 1.656, "bond_order": 0.88, "charge": -1.23, "hydrogen_bonds_accepted": 0}, {"atoms": "Si2–F1", "group": "F", "length_ang": 1.594, "bond_order": 0.65, "charge": -0.57, "hydrogen_bonds_accepted": 0, "angle_from_the_leaving_atom": 113}, {"atoms": "Si2–F3", "group": "F", "length_ang": 1.596, "bond_order": 0.65, "charge": -0.57, "hydrogen_bonds_accepted": 0, "angle_from_the_leaving_atom": 116}, {"atoms": "Si2–F4", "group": "F", "length_ang": 1.598, "bond_order": 0.64, "charge": -0.56, "hydrogen_bonds_accepted": 1, "angle_from_the_leaving_atom": 112}]}, {"point": "saddle 1", "what": "Between the two ends of its descents, Si2–O11 forms.", "unstable_mode_per_cm": "35i", "that_mode_mostly_changes": ["Si2–O11"], "free_energy_at_25_C_kJ_per_mol": {"ωB97M-V": 32.5, "PBE0-D3(BJ)": 33.1, "r²SCAN-D4": 29.4, "LC-ωPBE-D3(BJ)": 36.1, "ωB97M-V in C-PCM": 37.3}, "energy_without_thermal_terms_by_ωB97M-V_kJ_per_mol": -34.8, "note": "By ωB97M-V, with the thermal terms, it lies under a neighbouring minimum, and so is no barrier from that side.", "centre": "Si2", "centre's_charge": 2.05, "centre's_neighbours": [{"atoms": "Si2–N5", "group": "NH(Si), which leaves", "length_ang": 1.668, "bond_order": 0.86, "charge": -1.21, "hydrogen_bonds_accepted": 0}, {"atoms": "Si2–F1", "group": "F", "length_ang": 1.608, "bond_order": 0.62, "charge": -0.58, "hydrogen_bonds_accepted": 0, "angle_from_the_leaving_atom": 105}, {"atoms": "Si2–F3", "group": "F", "length_ang": 1.592, "bond_order": 0.65, "charge": -0.57, "hydrogen_bonds_accepted": 0, "angle_from_the_leaving_atom": 119}, {"atoms": "Si2–F4", "group": "F", "length_ang": 1.601, "bond_order": 0.63, "charge": -0.56, "hydrogen_bonds_accepted": 1, "angle_from_the_leaving_atom": 119}, {"atoms": "Si2–O11", "group": "O(P)", "length_ang": 2.711, "bond_order": 0.1, "charge": -1.05, "hydrogen_bonds_accepted": 0, "angle_from_the_leaving_atom": 78}]}, {"point": "intermediate 1", "what": "an adduct", "molecules": "Si₂H₇PNO₄F₃ + 2 H₂O", "free_energy_at_25_C_kJ_per_mol": {"ωB97M-V": 10.6, "PBE0-D3(BJ)": 10.7, "r²SCAN-D4": 7.1, "LC-ωPBE-D3(BJ)": 9.3, "ωB97M-V in C-PCM": 13.7}, "energy_without_thermal_terms_by_ωB97M-V_kJ_per_mol": -59.7, "centre": "Si2", "centre's_charge": 1.97, "centre's_neighbours": [{"atoms": "Si2–N5", "group": "NH(Si), which leaves", "length_ang": 1.703, "bond_order": 0.81, "charge": -1.2, "hydrogen_bonds_accepted": 0}, {"atoms": "Si2–F1", "group": "F", "length_ang": 1.643, "bond_order": 0.58, "charge": -0.58, "hydrogen_bonds_accepted": 1, "angle_from_the_leaving_atom": 124}, {"atoms": "Si2–F3", "group": "F", "length_ang": 1.676, "bond_order": 0.54, "charge": -0.64, "hydrogen_bonds_accepted": 0, "angle_from_the_leaving_atom": 94}, {"atoms": "Si2–F4", "group": "F", "length_ang": 1.643, "bond_order": 0.58, "charge": -0.58, "hydrogen_bonds_accepted": 1, "angle_from_the_leaving_atom": 124}, {"atoms": "Si2–O11", "group": "O(P)", "length_ang": 1.846, "bond_order": 0.43, "charge": -0.96, "hydrogen_bonds_accepted": 0, "angle_from_the_leaving_atom": 88}]}, {"point": "saddle 2", "what": "Between the two ends of its descents, H23 moves from O13 to N5.", "unstable_mode_per_cm": "697i", "that_mode_mostly_changes": ["N5–H23", "O13–H23"], "free_energy_at_25_C_kJ_per_mol": {"ωB97M-V": 28.9, "PBE0-D3(BJ)": 20.9, "r²SCAN-D4": 14.2, "LC-ωPBE-D3(BJ)": 22.8, "ωB97M-V in C-PCM": 32.9}, "energy_without_thermal_terms_by_ωB97M-V_kJ_per_mol": -41.7, "centre": "Si2", "centre's_charge": 1.99, "centre's_neighbours": [{"atoms": "Si2–N5", "group": "NH(Si), which leaves", "length_ang": 1.781, "bond_order": 0.65, "charge": -1.1, "hydrogen_bonds_accepted": 1}, {"atoms": "Si2–F1", "group": "F", "length_ang": 1.72, "bond_order": 0.47, "charge": -0.61, "hydrogen_bonds_accepted": 1, "angle_from_the_leaving_atom": 88}, {"atoms": "Si2–F3", "group": "F", "length_ang": 1.628, "bond_order": 0.62, "charge": -0.59, "hydrogen_bonds_accepted": 0, "angle_from_the_leaving_atom": 124}, {"atoms": "Si2–F4", "group": "F", "length_ang": 1.676, "bond_order": 0.53, "charge": -0.64, "hydrogen_bonds_accepted": 0, "angle_from_the_leaving_atom": 92}, {"atoms": "Si2–O11", "group": "O(P)", "length_ang": 1.684, "bond_order": 0.63, "charge": -0.96, "hydrogen_bonds_accepted": 0, "angle_from_the_leaving_atom": 120}], "other_changing_bonds": [{"atoms": "N5–H23", "length_ang": 1.381, "bond_order": 0.35}, {"atoms": "O13–H23", "length_ang": 1.158, "bond_order": 0.48}]}, {"point": "intermediate 2", "what": "an adduct", "molecules": "Si₂H₇PNO₄F₃ + 2 H₂O", "free_energy_at_25_C_kJ_per_mol": {"ωB97M-V": -6.1, "PBE0-D3(BJ)": -7.2, "r²SCAN-D4": -9.5, "LC-ωPBE-D3(BJ)": -8.9, "ωB97M-V in C-PCM": -0.3}, "energy_without_thermal_terms_by_ωB97M-V_kJ_per_mol": -85.2, "centre": "Si2", "centre's_charge": 2.02, "centre's_neighbours": [{"atoms": "Si2–N5", "group": "NH₂(Si), which leaves", "length_ang": 1.944, "bond_order": 0.46, "charge": -0.95, "hydrogen_bonds_accepted": 0}, {"atoms": "Si2–F1", "group": "F", "length_ang": 1.658, "bond_order": 0.57, "charge": -0.62, "hydrogen_bonds_accepted": 0, "angle_from_the_leaving_atom": 178}, {"atoms": "Si2–F3", "group": "F", "length_ang": 1.628, "bond_order": 0.6, "charge": -0.58, "hydrogen_bonds_accepted": 0, "angle_from_the_leaving_atom": 87}, {"atoms": "Si2–F4", "group": "F", "length_ang": 1.626, "bond_order": 0.61, "charge": -0.58, "hydrogen_bonds_accepted": 0, "angle_from_the_leaving_atom": 87}, {"atoms": "Si2–O10", "group": "O(P)", "length_ang": 1.655, "bond_order": 0.64, "charge": -0.99, "hydrogen_bonds_accepted": 0, "angle_from_the_leaving_atom": 88}]}, {"point": "held point 1", "what": "No lower saddle was found for this part, in which Si2–N5 breaks. In its place this is the structure relaxed with Si2–N5 held apart, from which DFT falls to the bonded side when it's let go.", "force_left_on_that_bond_eV_per_ang": 0.12, "free_energy_at_25_C_kJ_per_mol": {"ωB97M-V": 19.8, "PBE0-D3(BJ)": 19.5, "r²SCAN-D4": 13.1, "LC-ωPBE-D3(BJ)": 21.0, "ωB97M-V in C-PCM": 26.1}, "energy_without_thermal_terms_by_ωB97M-V_kJ_per_mol": -43.2, "centre": "Si2", "centre's_charge": 2.14, "centre's_neighbours": [{"atoms": "Si2–N5", "group": "NH₂(Si), which leaves", "length_ang": 3.416, "bond_order": 0.03, "charge": -1.03, "hydrogen_bonds_accepted": 0}, {"atoms": "Si2–F1", "group": "F", "length_ang": 1.579, "bond_order": 0.67, "charge": -0.56, "hydrogen_bonds_accepted": 0, "angle_from_the_leaving_atom": 72}, {"atoms": "Si2–F3", "group": "F", "length_ang": 1.578, "bond_order": 0.67, "charge": -0.56, "hydrogen_bonds_accepted": 0, "angle_from_the_leaving_atom": 73}, {"atoms": "Si2–F4", "group": "F", "length_ang": 1.584, "bond_order": 0.67, "charge": -0.56, "hydrogen_bonds_accepted": 0, "angle_from_the_leaving_atom": 177}, {"atoms": "Si2–O10", "group": "O(P)", "length_ang": 1.591, "bond_order": 0.76, "charge": -0.98, "hydrogen_bonds_accepted": 0, "angle_from_the_leaving_atom": 73}]}, {"point": "the products' complex", "molecules": "SiH₃PO₅F₃⁻ + SiH₆N⁺ + H₂O", "free_energy_at_25_C_kJ_per_mol": {"ωB97M-V": -40.6, "PBE0-D3(BJ)": -38.4, "r²SCAN-D4": -46.4, "LC-ωPBE-D3(BJ)": -41.8, "ωB97M-V in C-PCM": -43.2}, "energy_without_thermal_terms_by_ωB97M-V_kJ_per_mol": -122.3, "centre": "Si2", "centre's_charge": 2.01, "centre's_neighbours": [{"atoms": "Si2–N5", "group": "NH₃(Si), which leaves", "length_ang": 3.603, "bond_order": 0, "charge": -0.79, "hydrogen_bonds_accepted": 0}, {"atoms": "Si2–F1", "group": "F", "length_ang": 1.715, "bond_order": 0.49, "charge": -0.62, "hydrogen_bonds_accepted": 1}, {"atoms": "Si2–F3", "group": "F", "length_ang": 1.629, "bond_order": 0.61, "charge": -0.59, "hydrogen_bonds_accepted": 0}, {"atoms": "Si2–F4", "group": "F", "length_ang": 1.688, "bond_order": 0.51, "charge": -0.63, "hydrogen_bonds_accepted": 0}, {"atoms": "Si2–O11", "group": "O(P)", "length_ang": 1.685, "bond_order": 0.6, "charge": -0.98, "hydrogen_bonds_accepted": 0}, {"atoms": "Si2–O13", "group": "OH", "length_ang": 1.664, "bond_order": 0.71, "charge": -0.89, "hydrogen_bonds_accepted": 1}]}], "barrier": {"at_25_C_kJ_per_mol": {"ωB97M-V": 47.3, "PBE0-D3(BJ)": 41.6, "r²SCAN-D4": 42.5, "LC-ωPBE-D3(BJ)": 53.1, "ωB97M-V in C-PCM": 51.5}, "range_over_the_methods_kJ_per_mol": 11.5, "that_range_as_percent_of_ωB97M-V's_barrier": 24, "by_ωB97M-V_it_runs": "from intermediate 3, a side well that is reached more easily than that top, to held point 1", "its_parts_by_ωB97M-V_kJ_per_mol": {"energy_in_a_vacuum": 75.6, "the_continuum": -4.2, "zero_point_energy": -15.1, "thermal_enthalpy": 6.2, "minus_T_times_entropy": -15.2}, "the_same_rise_by_the_structures'_B3LYP-D4_kJ_per_mol": 38.8, "the_same_rise_in_repeats_kJ_per_mol": {"ωB97M-V/def2-QZVPPD": 42.4, "ωB97M-V by Psi4": 47.4}}, "rates": [{"celsius": 25, "barrier_by_ωB97M-V_kJ_per_mol": 47.3, "log10_of_the_rate_per_second_with_1_mol_per_L_of_etchant": {"ωB97M-V": 4.5, "PBE0-D3(BJ)": 5.5, "r²SCAN-D4": 5.4, "LC-ωPBE-D3(BJ)": 3.5, "ωB97M-V in C-PCM": 3.8}}, {"celsius": 80, "barrier_by_ωB97M-V_kJ_per_mol": 45.4, "log10_of_the_rate_per_second_with_1_mol_per_L_of_etchant": {"ωB97M-V": 6.1, "PBE0-D3(BJ)": 6.3, "r²SCAN-D4": 6.9, "LC-ωPBE-D3(BJ)": 5.3, "ωB97M-V in C-PCM": 5.5}}, {"celsius": 160, "barrier_by_ωB97M-V_kJ_per_mol": 59.6, "log10_of_the_rate_per_second_with_1_mol_per_L_of_etchant": {"ωB97M-V": 5.8, "PBE0-D3(BJ)": 5.7, "r²SCAN-D4": 6.1, "LC-ωPBE-D3(BJ)": 5.3, "ωB97M-V in C-PCM": 5.2}}], "another_path": {"mechanism": "associative: the centre takes a new group, and the bond breaks afterwards", "points": ["the reactants' complex", "saddle 1", "intermediate 1", "saddle 2", "intermediate 2", {"point": "saddle 3", "what": "Between the two ends of its descents, Si2–O13 forms.", "unstable_mode_per_cm": "83i", "that_mode_mostly_changes": ["Si2–O13"], "free_energy_at_25_C_kJ_per_mol": {"ωB97M-V": 4.6, "PBE0-D3(BJ)": 8.8, "r²SCAN-D4": 3.8, "LC-ωPBE-D3(BJ)": 2.9, "ωB97M-V in C-PCM": 6.7}, "energy_without_thermal_terms_by_ωB97M-V_kJ_per_mol": -71.3, "centre": "Si2", "centre's_charge": 2.01, "centre's_neighbours": [{"atoms": "Si2–N5", "group": "NH₂(Si), which leaves", "length_ang": 1.913, "bond_order": 0.48, "charge": -0.94, "hydrogen_bonds_accepted": 0}, {"atoms": "Si2–F1", "group": "F", "length_ang": 1.616, "bond_order": 0.61, "charge": -0.59, "hydrogen_bonds_accepted": 0, "angle_from_the_leaving_atom": 94}, {"atoms": "Si2–F3", "group": "F", "length_ang": 1.67, "bond_order": 0.56, "charge": -0.6, "hydrogen_bonds_accepted": 0, "angle_from_the_leaving_atom": 169}, {"atoms": "Si2–F4", "group": "F", "length_ang": 1.631, "bond_order": 0.6, "charge": -0.59, "hydrogen_bonds_accepted": 0, "angle_from_the_leaving_atom": 87}, {"atoms": "Si2–O11", "group": "O(P)", "length_ang": 1.688, "bond_order": 0.61, "charge": -0.97, "hydrogen_bonds_accepted": 0, "angle_from_the_leaving_atom": 86}, {"atoms": "Si2–O13", "group": "OH₂", "length_ang": 2.99, "bond_order": 0.05, "charge": -0.8, "hydrogen_bonds_accepted": 1, "angle_from_the_leaving_atom": 70}]}, {"point": "intermediate 3", "what": "an adduct", "molecules": "Si₂H₉PNO₅F₃ + H₂O", "free_energy_at_25_C_kJ_per_mol": {"ωB97M-V": -27.5, "PBE0-D3(BJ)": -22.1, "r²SCAN-D4": -29.4, "LC-ωPBE-D3(BJ)": -32.1, "ωB97M-V in C-PCM": -25.4}, "energy_without_thermal_terms_by_ωB97M-V_kJ_per_mol": -114.6, "centre": "Si2", "centre's_charge": 1.95, "centre's_neighbours": [{"atoms": "Si2–N5", "group": "NH₂(Si), which leaves", "length_ang": 1.937, "bond_order": 0.46, "charge": -0.94, "hydrogen_bonds_accepted": 0}, {"atoms": "Si2–F1", "group": "F", "length_ang": 1.669, "bond_order": 0.54, "charge": -0.63, "hydrogen_bonds_accepted": 0, "angle_from_the_leaving_atom": 90}, {"atoms": "Si2–F3", "group": "F", "length_ang": 1.693, "bond_order": 0.52, "charge": -0.6, "hydrogen_bonds_accepted": 1, "angle_from_the_leaving_atom": 178}, {"atoms": "Si2–F4", "group": "F", "length_ang": 1.671, "bond_order": 0.54, "charge": -0.63, "hydrogen_bonds_accepted": 0, "angle_from_the_leaving_atom": 89}, {"atoms": "Si2–O11", "group": "O(P)", "length_ang": 1.765, "bond_order": 0.5, "charge": -0.97, "hydrogen_bonds_accepted": 0, "angle_from_the_leaving_atom": 88}, {"atoms": "Si2–O13", "group": "OH₂", "length_ang": 1.857, "bond_order": 0.42, "charge": -0.71, "hydrogen_bonds_accepted": 0, "angle_from_the_leaving_atom": 87}]}, {"point": "saddle 4", "what": "Between the two ends of its descents, Si2–N5 breaks and H21 moves from O13 to O12.", "unstable_mode_per_cm": "42i", "that_mode_mostly_changes": ["Si2–N5"], "free_energy_at_25_C_kJ_per_mol": {"ωB97M-V": 20.6, "PBE0-D3(BJ)": 23.9, "r²SCAN-D4": 13.1, "LC-ωPBE-D3(BJ)": 20.5, "ωB97M-V in C-PCM": 27.9}, "energy_without_thermal_terms_by_ωB97M-V_kJ_per_mol": -54.9, "centre": "Si2", "centre's_charge": 2.02, "centre's_neighbours": [{"atoms": "Si2–N5", "group": "NH₂(Si), which leaves", "length_ang": 3.345, "bond_order": 0.03, "charge": -1.02, "hydrogen_bonds_accepted": 0}, {"atoms": "Si2–F1", "group": "F", "length_ang": 1.675, "bond_order": 0.55, "charge": -0.63, "hydrogen_bonds_accepted": 0, "angle_from_the_leaving_atom": 92}, {"atoms": "Si2–F3", "group": "F", "length_ang": 1.621, "bond_order": 0.6, "charge": -0.6, "hydrogen_bonds_accepted": 0, "angle_from_the_leaving_atom": 172}, {"atoms": "Si2–F4", "group": "F", "length_ang": 1.649, "bond_order": 0.57, "charge": -0.58, "hydrogen_bonds_accepted": 1, "angle_from_the_leaving_atom": 66}, {"atoms": "Si2–O11", "group": "O(P)", "length_ang": 1.771, "bond_order": 0.51, "charge": -0.97, "hydrogen_bonds_accepted": 0, "angle_from_the_leaving_atom": 82}, {"atoms": "Si2–O13", "group": "OH", "length_ang": 1.682, "bond_order": 0.66, "charge": -0.84, "hydrogen_bonds_accepted": 1, "angle_from_the_leaving_atom": 71}], "other_changing_bonds": [{"atoms": "O12–H21", "length_ang": 1.039, "bond_order": 0.63}, {"atoms": "O13–H21", "length_ang": 1.499, "bond_order": 0.19}]}, "the products' complex"], "barrier_at_25_C_kJ_per_mol": {"ωB97M-V": 48.1, "PBE0-D3(BJ)": 46.0, "r²SCAN-D4": 42.5, "LC-ωPBE-D3(BJ)": 52.6, "ωB97M-V in C-PCM": 53.2}}, "other_minima": [{"point": "intermediate 4", "what": "an adduct", "molecules": "Si₂H₆NOF₃ + H₃PO₄ + H₂O", "free_energy_at_25_C_kJ_per_mol": {"ωB97M-V": -8.8, "PBE0-D3(BJ)": -10.6, "r²SCAN-D4": -14.0, "LC-ωPBE-D3(BJ)": -11.8, "ωB97M-V in C-PCM": -8.4}, "energy_without_thermal_terms_by_ωB97M-V_kJ_per_mol": -86.8, "centre": "Si2", "centre's_charge": 2.01, "centre's_neighbours": [{"atoms": "Si2–N5", "group": "NH₂(Si), which leaves", "length_ang": 1.928, "bond_order": 0.47, "charge": -0.96, "hydrogen_bonds_accepted": 0}, {"atoms": "Si2–F1", "group": "F", "length_ang": 1.626, "bond_order": 0.6, "charge": -0.59, "hydrogen_bonds_accepted": 0, "angle_from_the_leaving_atom": 88}, {"atoms": "Si2–F3", "group": "F", "length_ang": 1.638, "bond_order": 0.58, "charge": -0.58, "hydrogen_bonds_accepted": 1, "angle_from_the_leaving_atom": 88}, {"atoms": "Si2–F4", "group": "F", "length_ang": 1.667, "bond_order": 0.56, "charge": -0.62, "hydrogen_bonds_accepted": 0, "angle_from_the_leaving_atom": 179}, {"atoms": "Si2–O12", "group": "OH", "length_ang": 1.665, "bond_order": 0.69, "charge": -0.87, "hydrogen_bonds_accepted": 1, "angle_from_the_leaving_atom": 87}]}, {"point": "intermediate 5", "what": "an adduct", "molecules": "Si₂H₈NO₂F₃ + H₃PO₄", "free_energy_at_25_C_kJ_per_mol": {"ωB97M-V": -15.1, "PBE0-D3(BJ)": -9.2, "r²SCAN-D4": -20.8, "LC-ωPBE-D3(BJ)": -16.8, "ωB97M-V in C-PCM": -17.6}, "energy_without_thermal_terms_by_ωB97M-V_kJ_per_mol": -99.1, "centre": "Si2", "centre's_charge": 1.94, "centre's_neighbours": [{"atoms": "Si2–N5", "group": "NH₂(Si), which leaves", "length_ang": 1.955, "bond_order": 0.45, "charge": -0.93, "hydrogen_bonds_accepted": 0}, {"atoms": "Si2–F1", "group": "F", "length_ang": 1.674, "bond_order": 0.53, "charge": -0.63, "hydrogen_bonds_accepted": 0, "angle_from_the_leaving_atom": 88}, {"atoms": "Si2–F3", "group": "F", "length_ang": 1.695, "bond_order": 0.48, "charge": -0.61, "hydrogen_bonds_accepted": 1, "angle_from_the_leaving_atom": 88}, {"atoms": "Si2–F4", "group": "F", "length_ang": 1.67, "bond_order": 0.54, "charge": -0.63, "hydrogen_bonds_accepted": 0, "angle_from_the_leaving_atom": 88}, {"atoms": "Si2–O12", "group": "OH", "length_ang": 1.733, "bond_order": 0.59, "charge": -0.84, "hydrogen_bonds_accepted": 1, "angle_from_the_leaving_atom": 176}, {"atoms": "Si2–O13", "group": "OH₂", "length_ang": 1.913, "bond_order": 0.38, "charge": -0.7, "hydrogen_bonds_accepted": 0, "angle_from_the_leaving_atom": 84}]}], "ways_into_side_wells": [{"from": "intermediate 3", "to": "intermediate 4", "point": "saddle 5", "what": "Between the two ends of its descents, Si2–O11 breaks, H18 moves from O13 to O7 and H24 moves from O12 to O13.", "unstable_mode_per_cm": "63i", "that_mode_mostly_changes": ["Si2–O11"], "free_energy_at_25_C_kJ_per_mol": {"ωB97M-V": 16.6, "PBE0-D3(BJ)": 19.7, "r²SCAN-D4": 11.2, "LC-ωPBE-D3(BJ)": 16.9, "ωB97M-V in C-PCM": 15.1}, "energy_without_thermal_terms_by_ωB97M-V_kJ_per_mol": -66.1, "centre": "Si2", "centre's_charge": 1.98, "centre's_neighbours": [{"atoms": "Si2–N5", "group": "NH₂(Si), which leaves", "length_ang": 1.899, "bond_order": 0.51, "charge": -0.94, "hydrogen_bonds_accepted": 0}, {"atoms": "Si2–F1", "group": "F", "length_ang": 1.682, "bond_order": 0.52, "charge": -0.6, "hydrogen_bonds_accepted": 1, "angle_from_the_leaving_atom": 86}, {"atoms": "Si2–F3", "group": "F", "length_ang": 1.623, "bond_order": 0.6, "charge": -0.6, "hydrogen_bonds_accepted": 0, "angle_from_the_leaving_atom": 99}, {"atoms": "Si2–F4", "group": "F", "length_ang": 1.673, "bond_order": 0.53, "charge": -0.61, "hydrogen_bonds_accepted": 0, "angle_from_the_leaving_atom": 86}, {"atoms": "Si2–O11", "group": "O(P)", "length_ang": 2.787, "bond_order": 0.07, "charge": -1.04, "hydrogen_bonds_accepted": 1, "angle_from_the_leaving_atom": 69}, {"atoms": "Si2–O12", "group": "OH", "length_ang": 1.675, "bond_order": 0.71, "charge": -0.86, "hydrogen_bonds_accepted": 1, "angle_from_the_leaving_atom": 153}], "other_changing_bonds": [{"atoms": "O7–H18", "length_ang": 1.038, "bond_order": 0.63}, {"atoms": "O13–H18", "length_ang": 1.502, "bond_order": 0.2}]}, {"from": "intermediate 4", "to": "intermediate 5", "point": "saddle 6", "what": "Between the two ends of its descents, Si2–O13 forms.", "unstable_mode_per_cm": "99i", "that_mode_mostly_changes": ["Si2–O13"], "free_energy_at_25_C_kJ_per_mol": {"ωB97M-V": 19.6, "PBE0-D3(BJ)": 23.6, "r²SCAN-D4": 16.7, "LC-ωPBE-D3(BJ)": 20.8, "ωB97M-V in C-PCM": 16.3}, "energy_without_thermal_terms_by_ωB97M-V_kJ_per_mol": -60.5, "centre": "Si2", "centre's_charge": 1.99, "centre's_neighbours": [{"atoms": "Si2–N5", "group": "NH₂(Si), which leaves", "length_ang": 1.883, "bond_order": 0.52, "charge": -0.95, "hydrogen_bonds_accepted": 0}, {"atoms": "Si2–F1", "group": "F", "length_ang": 1.665, "bond_order": 0.55, "charge": -0.62, "hydrogen_bonds_accepted": 0, "angle_from_the_leaving_atom": 87}, {"atoms": "Si2–F3", "group": "F", "length_ang": 1.694, "bond_order": 0.49, "charge": -0.59, "hydrogen_bonds_accepted": 1, "angle_from_the_leaving_atom": 86}, {"atoms": "Si2–F4", "group": "F", "length_ang": 1.621, "bond_order": 0.61, "charge": -0.59, "hydrogen_bonds_accepted": 0, "angle_from_the_leaving_atom": 103}, {"atoms": "Si2–O12", "group": "OH", "length_ang": 1.678, "bond_order": 0.69, "charge": -0.84, "hydrogen_bonds_accepted": 1, "angle_from_the_leaving_atom": 147}, {"atoms": "Si2–O13", "group": "OH₂", "length_ang": 2.871, "bond_order": 0.07, "charge": -0.79, "hydrogen_bonds_accepted": 1, "angle_from_the_leaving_atom": 67}]}], "net_reaction": {"about": "That bond's reaction with the neutral reagent, between separate molecules in the continuum with no explicit water, each at 1 mol/L but for water, which is pure. Against eight measured equilibria, ωB97M-V's net reactions are 28 kJ/mol (109%) too favourable for the four in which HF replaces a borate's OH, and 6 (47%) off on average for the rest.", "smiles": "F[Si](F)(F)N[SiH3] + O=P(O)(O)O >> N[SiH3] + O=P(O)(O)O[Si](F)(F)F", "free_energy_at_25_C_kJ_per_mol": {"ωB97M-V": -6.0, "PBE0-D3(BJ)": -4.5, "r²SCAN-D4": -9.4, "LC-ωPBE-D3(BJ)": -3.5, "CCSD(T)": -8.1, "ωB97M-V in C-PCM": -10.7}, "energy_without_thermal_terms_by_ωB97M-V_kJ_per_mol": -6.4}, "other_saddles_or_held_points": {"about": "These are the structures' own B3LYP-D4 energies, with no thermal terms, above the reactants' complex. None is on the paths above.", "list": [{"between": ["intermediate 4", "an adduct"], "is_a_saddle": true, "energy_kJ_per_mol": -11.9, "changing_bonds_ang": ["Si–O 2.13"]}, {"between": ["intermediate 4", "an adduct"], "is_a_saddle": true, "energy_kJ_per_mol": -7.8, "changing_bonds_ang": ["N–H 1.48", "O–H 1.10"]}, {"between": ["an adduct", "an adduct"], "is_a_saddle": true, "energy_kJ_per_mol": -2.3, "changing_bonds_ang": ["O–H 1.21", "O–H 1.05", "O–H 1.19", "O–H 1.46"]}, {"between": ["the reactants' complex", "an adduct"], "is_a_saddle": true, "energy_kJ_per_mol": 9.3, "changing_bonds_ang": ["Si–O 2.72"]}]}, "starts_in_the_search": 9480, "doubts": ["Some of these results are doubtful; see the notes after them."], "series": ["Si–NHSiH₃, with NH₂ or F on the centre, in which what changes is the number of F groups on the centre", "Si–NHSiH₃, with OH or F on the centre, in which what changes is the number of F groups on the centre", "SiF–NHSiH₃, with F or NHSiH₃ on the centre, in which what changes is the number of NHSiH₃ groups on the centre", "SiF₃ bound to N, in which what changes is the group that leaves", "SiF₃ bound to SiH₃ through a bridge, in which what changes is the bridge", "SiF₃–NHSiH₃ with each etchant"], "structures_ang": {"the separate cluster": ["F -2.493 -0.786 0.443", "Si -0.960 -1.150 0.191", "F -0.866 -1.523 -1.352", "F -0.737 -2.488 1.025", "N 0.131 0.044 0.590", "Si 0.981 1.204 -0.412", "H 0.312 0.137 1.595", "H 0.671 2.580 0.040", "H 0.517 0.998 -1.800", "H 2.444 0.985 -0.320"], "the reactants' complex": ["F -1.023 -2.683 -1.924", "Si -1.469 -1.154 -1.864", "F -2.464 -0.998 -3.103", "F -2.407 -0.988 -0.582", "N -0.189 -0.104 -1.828", "Si 1.338 -0.145 -2.669", "O 1.608 1.075 1.058", "P 0.336 1.979 1.184", "O 0.881 3.398 1.614", "O -0.492 1.485 2.427", "O -0.455 2.111 -0.064", "O 1.179 -1.444 1.280", "O -1.402 -0.973 2.164", "H -0.318 0.716 -1.200", "H 1.585 1.166 -3.315", "H 2.456 -0.438 -1.740", "H 1.249 -1.214 -3.690", "H 1.459 0.059 1.107", "H 1.441 3.414 2.410", "H -0.889 0.561 2.351", "H 1.189 -1.913 0.431", "H 0.241 -1.456 1.580", "H -1.812 -1.395 2.936", "H -2.042 -1.059 1.437"], "saddle 1": ["F -1.884 -1.876 -2.504", "Si -1.608 -0.551 -1.636", "F -2.632 0.502 -2.248", "F -2.178 -0.971 -0.200", "N 0.028 -0.265 -1.794", "Si 1.251 -1.226 -2.595", "O 1.126 1.716 0.639", "P -0.377 2.036 0.951", "O -0.431 3.591 1.223", "O -0.730 1.380 2.336", "O -1.306 1.698 -0.152", "O 1.941 -0.576 1.444", "O -0.629 -1.246 2.218", "H 0.369 0.597 -1.367", "H 2.559 -0.732 -2.110", "H 1.077 -2.655 -2.248", "H 1.185 -1.087 -4.070", "H 1.479 0.797 0.937", "H 0.196 3.926 1.888", "H -0.733 0.371 2.346", "H 2.309 -1.134 0.741", "H 1.097 -1.006 1.713", "H -0.883 -1.778 2.989", "H -1.227 -1.509 1.498"], "intermediate 1": ["F -2.069 1.384 -0.179", "Si -1.459 -0.002 -0.815", "F -2.667 -0.030 -1.977", "F -0.326 0.308 -1.964", "N -1.816 -1.558 -0.221", "Si -1.065 -2.465 1.055", "O 1.492 0.703 2.289", "P 1.272 0.625 0.736", "O 2.380 -0.295 0.183", "O 1.510 2.055 0.214", "O -0.121 0.103 0.452", "O -0.449 3.640 0.279", "O 2.023 -1.285 -2.116", "H -2.594 -2.025 -0.685", "H 0.368 -2.748 0.800", "H -1.173 -1.806 2.381", "H -1.790 -3.760 1.120", "H 1.340 -0.122 2.786", "H 2.259 -0.697 -0.770", "H 0.722 2.737 0.278", "H -1.205 3.029 0.186", "H -0.570 4.075 1.138", "H 1.219 -0.828 -2.424", "H 2.719 -1.038 -2.747"], "saddle 2": ["F -0.278 -1.151 -0.642", "Si -0.197 0.386 -1.408", "F -0.184 -0.372 -2.849", "F -0.160 1.877 -2.172", "N -1.690 0.816 -0.537", "Si -2.986 -0.390 -0.305", "O 3.020 -0.911 0.249", "P 2.175 0.357 0.543", "O 3.321 1.445 0.563", "O 1.364 0.317 1.794", "O 1.300 0.702 -0.705", "O 1.684 -3.022 -0.282", "O -0.959 1.402 1.823", "H -2.071 1.701 -0.886", "H -4.232 0.387 -0.115", "H -3.113 -1.263 -1.492", "H -2.698 -1.189 0.902", "H 2.513 -1.791 0.077", "H 3.038 2.333 0.845", "H -0.883 2.367 1.920", "H 0.827 -2.583 -0.456", "H 1.530 -3.596 0.485", "H -1.301 1.168 0.742", "H -0.018 1.011 1.907"], "intermediate 2": ["F -0.095 -2.752 1.408", "Si -0.542 -1.714 0.195", "F -1.705 -1.058 1.127", "F -0.871 -2.948 -0.810", "N -1.140 -0.521 -1.219", "Si -0.480 -0.771 -2.892", "O 2.276 1.094 0.072", "P 2.125 -0.270 0.837", "O 3.379 -1.041 0.851", "O 0.942 -0.987 0.089", "O 1.615 0.026 2.295", "O -0.622 1.433 2.397", "O -0.135 2.065 -0.239", "H -0.914 0.446 -0.912", "H -0.523 0.540 -3.573", "H -1.360 -1.751 -3.555", "H 0.902 -1.264 -2.766", "H -0.311 2.958 -0.573", "H -1.370 0.812 2.425", "H 0.790 0.595 2.384", "H -0.759 2.049 3.135", "H -2.168 -0.550 -1.262", "H 1.398 1.561 -0.111", "H -0.430 2.049 0.700"], "held point 1": ["F -1.817 -0.502 -0.920", "Si -0.389 -1.035 -1.329", "F -0.364 -2.608 -1.207", "F -0.214 -0.708 -2.869", "N -0.910 -1.791 1.961", "Si 0.044 -3.218 2.132", "O 2.253 1.643 -0.403", "P 1.381 0.731 0.506", "O 2.129 0.108 1.606", "O 0.802 -0.371 -0.508", "O 0.127 1.517 1.011", "O -1.270 2.762 -0.822", "O 0.994 2.596 -2.406", "H -1.916 -1.863 2.112", "H 0.335 -3.627 3.538", "H 1.350 -3.017 1.460", "H -0.696 -4.329 1.485", "H 0.096 2.677 -2.010", "H -2.086 2.287 -1.054", "H -0.424 2.025 0.332", "H -1.550 3.666 -0.604", "H -0.568 -0.917 2.358", "H 1.788 2.026 -1.244", "H 0.906 1.949 -3.124"], "the products' complex": ["F -2.274 -1.562 -0.679", "Si -0.605 -1.570 -0.289", "F -0.489 -3.068 -0.919", "F 1.040 -1.596 0.091", "N 1.112 0.485 2.121", "Si 2.744 -0.347 2.174", "O -1.032 1.938 -2.167", "P 0.158 1.143 -1.538", "O 1.293 1.115 -2.643", "O 0.727 1.741 -0.308", "O -0.372 -0.310 -1.383", "O -3.276 0.720 -1.887", "O -0.938 -1.284 1.316", "H 0.321 -0.194 2.069", "H 3.521 0.414 3.173", "H 3.335 -0.236 0.833", "H 2.511 -1.733 2.613", "H -3.019 -0.114 -1.439", "H 1.015 0.801 -3.522", "H 0.943 1.096 2.929", "H -3.888 1.162 -1.277", "H 1.004 1.068 1.251", "H -1.874 -1.166 1.536", "H -1.955 1.499 -2.054"], "saddle 3": ["F 1.710 0.654 1.827", "Si 1.294 -0.591 0.885", "F 2.609 -0.508 -0.142", "F 1.908 -1.951 1.545", "N -0.311 -0.960 1.859", "Si -1.707 0.201 1.707", "O 0.023 -1.194 -2.562", "P 0.230 0.113 -1.898", "O 1.561 0.867 -2.319", "O -0.899 1.129 -2.216", "O 0.272 -0.023 -0.332", "O -0.828 3.364 -0.953", "O -0.117 -2.918 -0.355", "H -0.609 -1.880 1.496", "H -1.162 1.569 1.650", "H -2.462 -0.171 0.499", "H -2.522 0.009 2.925", "H -0.110 -2.487 -1.236", "H 2.364 0.489 -1.910", "H -0.858 2.027 -1.722", "H -0.773 3.191 0.002", "H -0.080 -1.127 2.847", "H 0.487 -3.670 -0.435", "H -0.022 3.865 -1.161"], "intermediate 3": ["F 0.136 0.308 2.510", "Si -0.807 -0.070 1.185", "F -1.542 1.456 1.172", "F -2.041 -0.720 2.106", "N 0.009 -1.825 1.122", "Si 1.493 -2.093 0.109", "O 0.756 1.960 -1.973", "P 1.027 1.765 -0.528", "O 2.593 1.734 -0.319", "O 0.534 2.957 0.393", "O 0.434 0.464 0.048", "O -1.359 0.386 -2.618", "O -1.784 -0.579 -0.309", "H 0.220 -2.088 2.093", "H 1.842 -3.519 0.306", "H 2.569 -1.233 0.627", "H 1.149 -1.847 -1.301", "H -1.629 -0.161 -1.246", "H 2.892 1.599 0.598", "H -0.344 2.773 0.797", "H -2.098 0.930 -2.933", "H -0.714 -2.497 0.833", "H -2.737 -0.711 -0.173", "H -0.599 1.012 -2.499"], "saddle 4": ["F 0.147 2.261 -1.973", "Si 0.841 0.829 -1.450", "F 2.133 0.967 -2.420", "F -0.353 0.002 -2.229", "N -1.784 0.110 0.496", "Si -2.576 1.639 0.569", "O 0.745 -2.060 1.233", "P 0.953 -2.055 -0.246", "O 2.043 -3.151 -0.565", "O -0.340 -2.497 -1.043", "O 1.432 -0.715 -0.814", "O 1.144 0.196 2.262", "O 1.083 1.483 0.081", "H -2.259 -0.658 0.024", "H -1.595 2.659 1.017", "H -3.064 1.966 -0.793", "H -3.744 1.721 1.495", "H 2.028 0.238 2.670", "H 2.228 -3.297 -1.510", "H -0.690 -1.798 -1.632", "H 1.155 0.779 1.403", "H -1.309 -0.240 1.325", "H 0.794 2.404 0.179", "H 0.987 -0.782 1.920"], "intermediate 4": ["F -2.354 -2.008 -1.574", "Si -0.990 -1.634 -0.771", "F 0.373 -1.540 -1.675", "F -0.701 -3.238 -0.422", "N -1.317 0.216 -1.204", "Si -2.719 1.054 -0.412", "O 1.998 2.726 1.792", "P 1.561 1.423 1.011", "O 0.974 1.640 -0.335", "O 0.554 0.716 2.000", "O 2.914 0.645 1.017", "O -0.976 -1.175 0.829", "O 3.034 -1.356 -0.595", "H -1.404 0.287 -2.226", "H -3.179 2.099 -1.350", "H -3.777 0.057 -0.165", "H -2.213 1.642 0.841", "H 1.289 3.378 1.932", "H -0.453 0.756 -0.971", "H -0.041 0.036 1.578", "H -0.892 -1.904 1.465", "H 3.194 -2.191 -0.126", "H 2.166 -1.470 -1.025", "H 2.960 -0.159 0.385"], "intermediate 5": ["F 2.223 -1.947 -0.365", "Si 1.421 -0.510 -0.058", "F 0.423 0.849 0.116", "F 2.816 0.371 0.195", "N 1.566 -0.092 -1.962", "Si 0.630 1.317 -2.615", "O -1.829 1.769 1.442", "P -2.049 0.264 1.899", "O -3.261 0.366 2.897", "O -2.263 -0.647 0.739", "O -0.891 -0.152 2.843", "O 1.158 -0.894 1.612", "O -0.180 -1.417 -0.581", "H 1.315 -0.935 -2.493", "H -0.801 1.074 -2.368", "H 0.903 1.352 -4.070", "H 1.139 2.540 -1.970", "H 2.566 0.045 -2.161", "H -4.122 0.579 2.496", "H -1.028 -1.149 -0.090", "H -0.019 -0.486 2.357", "H -1.084 1.849 0.812", "H 1.492 -1.758 1.892", "H -0.125 -2.388 -0.568"], "saddle 5": ["F 0.111 -1.696 0.272", "Si -0.843 -0.932 -0.885", "F -1.165 -2.241 -1.790", "F -1.552 0.226 -1.863", "N 0.792 -0.397 -1.689", "Si 0.779 0.162 -3.424", "O -0.128 1.317 2.974", "P 0.838 1.189 1.763", "O 1.656 -0.164 1.911", "O 1.882 2.317 2.119", "O 0.209 1.293 0.421", "O -2.061 -0.788 0.255", "O -1.963 -0.437 2.930", "H 1.103 0.386 -1.087", "H 2.178 0.036 -3.884", "H -0.110 -0.730 -4.186", "H 0.342 1.568 -3.432", "H -0.882 0.603 3.000", "H 1.259 -0.895 1.387", "H 2.566 2.478 1.445", "H -2.813 -0.248 -0.030", "H 1.496 -1.133 -1.550", "H -1.692 -1.254 3.378", "H -2.003 -0.661 1.964"], "saddle 6": ["F 2.427 -1.778 -0.383", "Si 1.688 -0.313 -0.100", "F 0.624 0.997 0.041", "F 3.037 0.583 -0.061", "N 1.228 -0.299 -1.927", "Si 0.765 1.272 -2.733", "O -1.727 1.712 1.180", "P -2.088 0.350 1.905", "O -3.219 0.754 2.921", "O -2.574 -0.708 0.990", "O -0.857 -0.054 2.784", "O 1.247 -0.766 1.454", "O -0.680 -1.838 -0.659", "H 0.419 -0.948 -1.958", "H 0.893 1.013 -4.182", "H 1.717 2.304 -2.290", "H -0.630 1.561 -2.362", "H 1.968 -0.778 -2.459", "H -2.999 1.459 3.558", "H -1.390 -1.475 -0.079", "H -0.022 -0.340 2.278", "H -0.896 1.653 0.658", "H 1.569 -1.635 1.739", "H -0.499 -2.726 -0.317"]}, "notes_on_the_results": {"doubts": ["The highest point of the climb is held point 1, and no saddle, so the barrier is only a rough one."]}, "run_times": ["search by a learned potential (OrbMol-v2) plus a model of solvation (24 atoms): 775 s on 32 vCPUs (AMD EPYC).", "convergence of saddles, with the descents to their ends, by B3LYP-D4 in C-PCM water, in PySCF, 13 runs (24 atoms): 217 to 1,491 s each on 8 vCPUs (AMD EPYC, Intel Xeon).", "relaxation of the lowest candidates by B3LYP-D4 in C-PCM water, in PySCF, 7 runs (24 atoms): 305 to 647 s each on 8 vCPUs (AMD EPYC, Intel Xeon).", "vibrations by B3LYP-D4 in C-PCM water, in PySCF, 17 runs (11 to 24 atoms): 85 to 1,154 s each on 16 vCPUs (AMD EPYC, Intel Xeon).", "def2-TZVPD single points in PySCF, in four functionals in SMD water, and in ωB97M-V also in C-PCM and a vacuum, 25 runs (7 to 24 atoms): 45 to 1,337 s each on 4 vCPUs (AMD EPYC, Intel Xeon).", "search by a learned potential (OrbMol-v2) plus a model of solvation, 4 runs (11 to 24 atoms): 78 to 1,013 s each on 16 vCPUs (AMD EPYC, Intel Xeon).", "search by a learned potential (OrbMol-v2) plus a model of solvation, 3 runs (7 to 10 atoms): 22 to 213 s each on 4 vCPUs (AMD EPYC).", "relaxation of the lowest candidates by B3LYP-D4 in C-PCM water, in PySCF, 6 runs (7 to 14 atoms): 19 to 437 s each on 4 vCPUs (AMD EPYC).", "vibrations by B3LYP-D4 in C-PCM water, in PySCF, 3 runs (7 to 10 atoms): 32 to 110 s each on 4 vCPUs (AMD EPYC).", "ωB97M-V/def2-QZVPPD single point in SMD water, in PySCF, 14 runs (24 atoms): 194 to 418 s each on 16 vCPUs (AMD EPYC, Intel Xeon).", "ωB97M-V/def2-QZVPPD single point in SMD water, in PySCF, 2 runs (10 to 14 atoms): 56 to 184 s each on 4 vCPUs (AMD EPYC)."]}